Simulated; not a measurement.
{"formula": "Sr2Rh2Cd", "space_group": "Immm", "property": "Bader charges", "method": {"name": "r²SCAN, with Bader's analysis of the density", "program": "our DFT code", "known_error": "In our tests on over 100 crystals, our DFT code's and VASP's mean charges of an element differed by 0.01 e in the median, and by about 0.3 e at most, in perchlorates, where our DFT code's match a calculation with all the electrons."}, "notes": ["A Bader charge is not an oxidation state: in a salt it's usually smaller, and in an alloy it also counts how the atoms share the space.", "Our own script averages the atoms' charges, and gives any maximum of the density on a bond between two like atoms of a non-metal or metalloid to those atoms.", "Electrons between the atoms, as in an electride, count as an atom's unless the density has a maximum there."], "structure": {"cell": {"a": 4.466, "b": 5.879, "c": 9.148}, "sites": [["Sr", "4i", 0, 0, 0.2966], ["Rh", "4g", 0, 0.2776, 0], ["Cd", "2b", 0, 0.5, 0.5]], "relaxed_in": "r²SCAN", "starting_structure": "a calculated one from the Alexandria database"}, "values": {"mean_charges_e": {"Sr": 1.27, "Rh": -1.17, "Cd": -0.22}, "mean_basin_volumes_Å3": {"Sr": 19.6, "Rh": 27.9, "Cd": 25.2}}, "ground_state": {"method": "r²SCAN", "program": "our DFT code", "energy_above_hull_meV_per_atom": 0, "magnetic_order": "none"}, "run_times": {"this_property": ["Our DFT code, r²SCAN single point with Bader charges (5 atoms, 756 k-points): 8 s on 4 vCPUs (AMD EPYC)."]}}